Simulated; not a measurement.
{"formula": "CaNiZn11", "space_group": "C2/m", "property": "electric field gradients and quadrupole couplings", "method": {"name": "r²SCAN", "program": "dft", "known_error": "In our tests on 74 crystals, 83 quadrupole couplings of various elements lay typically 10% from the measured ones, and within 25% four times in five, though small ones can be far off."}, "notes": ["The gradients are for atoms at rest. Vzz is the tensor's principal value of largest size. A coupling is the size of eQVzz/h, for the isotope's tabulated quadrupole moment Q (Stone, IAEA, INDC(NDS)-0833, 2021). A site's number counts its element's sites in the structure's order."], "caution": "Some of these results are doubtful; see the notes after them.", "values": {"sites": {"Ca": {"Vzz_1e21_V_per_m2": -0.93, "asymmetry": 0.3, "isotope": "43Ca", "quadrupole_coupling_size_MHz": 0.922, "highest_NQR_line_MHz": 0.196}, "Ni": {"Vzz_1e21_V_per_m2": null}, "Zn1": {"Vzz_1e21_V_per_m2": -4.51, "asymmetry": 0.32, "Vzz_axis": "along a (towards a neighbouring Ni)", "isotope": "67Zn", "quadrupole_coupling_size_MHz": 13.3, "highest_NQR_line_MHz": 3.91}, "Zn2": {"Vzz_1e21_V_per_m2": 1.22, "asymmetry": 0.34, "Vzz_axis": "at 81° to its shortest bond (to Zn)", "isotope": "67Zn", "quadrupole_coupling_size_MHz": 3.59, "highest_NQR_line_MHz": 1.05}, "Zn3": {"Vzz_1e21_V_per_m2": -3.25, "asymmetry": 0.86, "Vzz_axis": "towards a neighbouring Ni", "isotope": "67Zn", "quadrupole_coupling_size_MHz": 9.58, "highest_NQR_line_MHz": 2.59}, "Zn4": {"Vzz_1e21_V_per_m2": 2.62, "asymmetry": 0.71, "Vzz_axis": "at 79° to its shortest bond (to Ni)", "isotope": "67Zn", "quadrupole_coupling_size_MHz": 7.73, "highest_NQR_line_MHz": 2.14}}}, "structure": {"cell": {"a": 5.014, "b": 12.454, "c": 6.689, "beta": 111.88}, "sites": [["Ca", "2a", 0, 0, 0], ["Ni", "2d", 0, 0.5, 0.5], ["Zn", "2c", 0, 0, 0.5], ["Zn", "4e", 0.25, 0.25, 0], ["Zn", "8j", 0.1045, 0.3913, 0.2239], ["Zn", "8j", 0.1954, 0.1726, 0.3591]], "relaxed_in": "r²SCAN", "starting_structure": "a calculated one from the Alexandria database"}, "ground_state": {"method": "r²SCAN", "program": "dft", "energy_above_hull_meV_per_atom": 38, "magnetic_order": "none"}, "notes_on_the_results": {"notes": ["In 10²¹ V/m², Vzz comes out as −0.6 (asymmetry 0.12) at Ni. That isn't given as a value, since it changes much with the k-points.", "At Ca, a coarser mesh of k-points may change the gradient by up to a quarter, or by 0.04 × 10²¹ V/m² where it is small.", "Where the asymmetry is near 1, Vzz's sign and axis say little."]}, "run_times": {"this_property": ["r²SCAN single point with electric field gradients, 2 runs (13 atoms): 15 s (480 k-points) and 39 s (1,120 k-points) on 16 vCPUs (AMD EPYC)."]}}